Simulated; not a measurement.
{"fragment": "MoCpN", "formula": "MoC5H5N", "covered_by": "O*, 12 in the cell, or 10.7 a nm²", "abbreviations": {"Cp": "cyclopentadienyl, C5H5"}, "face": "Mo(110)", "about": "Part of a network of reactions for the thermal atomic layer deposition of Mo on itself. The slab was cut from the crystal at rev-vdW-DF2's lattice (a = 3.149 Å), and is 6.7 Å thick, with its lowest 50% of atoms held. In rev-vdW-DF2's tests of this slab with Cl, CO and an adatom, a finer k-mesh than the energies' moved an energy of adsorption by up to 0.03 eV (1.5%), a wider cell (where the site was the same) by 0.02 eV (0.8%), and more held layers by 0.02 eV (0.9%), where the percentages are of those energies' mean size. ", "method": "Plane-wave PAW DFT in our DFT code. rev-vdW-DF2 made the structures and vibrations, from starts that learned potentials proposed, and r²SCAN+rVV10, optB88-vdW and RPBE are single points on those structures. optB88-vdW is close kin to rev-vdW-DF2, so their agreement shows little. RPBE has no dispersion, so it binds large fragments too weakly, to the slab and to each other. A star marks what is adsorbed. Energies are electronic, with no zero-point energy unless they say so. PET-MAD ran with D3 dispersion. The slab is Mo64, with its lowest 32 atoms held, in a cell of 1.12 nm² by 25 Å, with a dipole correction. Its k-mesh is 2×2 shifted for structures and 3×3 for energies, which are extrapolated from a Gaussian smearing of 0.2 eV. Each energy had a search for lower electronic states. rev-vdW-DF2's also tested for a magnet, and the other methods have spin only where it found one. In a bond or a structure the slab's atoms are marked (s) and the layer's (l), and z is from the slab's highest atom under the layer alone. Atoms count as bonded within 1.22 times the sum of their covalent radii plus 0.1 Å, and hollows of different stacking aren't told apart. Wavenumbers are with the slab held still, so by the reduced mass the stretch of a bond to one of its atoms is too low, by up to about half where that atom is much the lighter. The layer is held still too, so the stretch of a heavy atom's bond to one of its light atoms can be several times too low. The layer's copies are spectators, and whatever the equation names is added to them. Every structure has that same count, which stay whole on the slab but are arranged anew, and its energy is taken against the layer alone, as its own search arranged it, which needn't be the lowest way. What is added can squeeze the spectators into the rest of a small cell, which can cost more than on a wide face at this coverage. Only a metal atom that is added, bare or in a complex, may bond to spectators, and not if one of its ligands is their like. Any other bond to one counts as another species, and so as another step. Whether such a layer would form, or last at a process's temperature, isn't tested here.", "the_layer_alone_in_rev-vdW-DF2": {"copies_by_their_bonds": {"O to 3 Mo": 11, "O to 4 Mo": 1}}, "known_errors": ["Against 9 binding energies of H, O and small molecules on Ru, Rh and Ir, derived from measurements, the mean absolute error was 0.33 eV (29% of the mean size) in rev-vdW-DF2, 0.49 (43%) in r²SCAN+rVV10, 0.33 (29%) in optB88-vdW and 0.29 (25%) in RPBE. In rev-vdW-DF2, all of them were too strong. RPBE's error is mostly that of NH₃ and two alkanes, which it binds too weakly or not at all. In rev-vdW-DF2, 7 differences between them of over 0.2 eV (0.61 on average) were 25% off, and 100% had the right sign. So rev-vdW-DF2 missed our pass mark (0.2 eV and 25%, with differences under 50% off and 85% right in sign). Trends between faces are barely tested. No measured case had a halogen, a precursor or a large ligand, or was on Mo or a compound.", "In all 26 whole reactions that were checked against tabulated enthalpies (of metal halides, carbonyls and RuO₄), all four methods put the way from the gaseous precursor to the film too far uphill, by a mean 1.6 to 1.9 eV a molecule (47% to 57% of the mean size). Their spread doesn't show this error, and how it's shared among the steps is unknown.", "That check is of clean faces. Among spectators only two values were checked, water's binding among O on Ru and CO's barrier to burning among O on Rh (with 0.44 of a layer, against the measured 0.5), and the mean absolute error was 0.18 eV (20% of the mean size) in rev-vdW-DF2, 0.33 (37%) in r²SCAN+rVV10, 0.18 (21%) in optB88-vdW and 0.27 (30%) in RPBE. These are too few for a pass.", "A lower arrangement may exist. A fragment that is no step's reactant has seldom had such a start.", "Of 161 random states and tops on covered faces, a search twice as long from another seed found one lower by over 0.1 eV for 29 (18%), by 1.12 eV at most, and only a higher one for 25. It found one for 1 of the 2 that had none.", "In 14 random cases with no spin in the narrower cells, VASP's r²SCAN+rVV10 gave the saddles' heights over their two ends within 0.008 eV of this program's on average (1.0% of their mean size), and 0.04 eV at worst."], "search": "The learned potential PET-MAD relaxed 72 starts, and then 32 changes to the lowest. Some were set aside, as it broke up (1 start). Another learned potential relaxed the lowest again. DFT relaxed 5 of the proposed structures.", "reaction": "Mo(solid) + 5 CH4(g) + NH3(g) → MoCpN* + 9 H2(g)", "its_energy_eV": {"covered": {"rev-vdW-DF2": 3.94, "r²SCAN+rVV10": 4.6, "optB88-vdW": 3.83, "RPBE": 5.84, "range": "2.01 eV, 44% of their mean size (0.77 eV without RPBE)", "signs": "agree"}, "clean": {"rev-vdW-DF2": 3.35, "r²SCAN+rVV10": 3.93, "optB88-vdW": 3.32, "RPBE": 5.44}}, "rise_from_the_clean_face_eV": {"rev-vdW-DF2": 0.6, "r²SCAN+rVV10": 0.67, "optB88-vdW": 0.51, "RPBE": 0.39, "range": "0.28 eV, 52% of their mean size (0.16 eV without RPBE)", "signs": "agree"}, "in_rev-vdW-DF2": {"bonded": "Mo to 4 Mo; N to 3 Mo; Mo to a spectator's O", "bonded_on_the_clean_face": "Mo to 4 Mo; C to 1 Mo (×2); C to 3 Mo; H to 1 Mo; N to 3 Mo", "bonds_to_the_slab_Å": {"Mo1–Mo(s)": [2.65, 2.77, 2.78, 3.21], "N12–Mo(s)": [2.01, 2.07, 2.16]}, "own_bonds_Å": {"Mo1–C2": 2.31, "Mo1–C4": 2.36, "C2–C4": 1.43, "Mo1–C6": 2.38, "C4–C6": 1.42, "Mo1–C8": 2.36, "C6–C8": 1.43, "Mo1–C10": 2.32, "C2–C10": 1.43, "C8–C10": 1.42, "Mo1–N12": 1.95}, "bader_charge_e": -0.18, "bader_charges_e": {"Mo1": 1.21, "C2": -0.14, "C4": -0.13, "C6": -0.12, "C8": -0.13, "C10": -0.12, "N12": -1.23}, "work_function_eV": {"the_layer_alone": 5.94, "with_it": 4.85}, "wavenumbers_cm-1": "51 72 87 123 166 205 317 335 353 413 532 583 588 690 804 817 823 824 838 896 919 994 999 1045 1050 1107 1242 1342 1348 1409 1411 3132 3139 3146 3154 3170", "to_the_nearest_spectators_Å": ["Mo1–O(l) 2.05", "H7–O(l) 2.35", "N12–O(l) 2.87"], "structure_Å": "Mo1 0.00 0.00 1.96; C2 -0.08 -0.50 4.22; H3 0.39 -1.42 4.56; C4 -1.44 -0.37 3.79; H5 -2.18 -1.17 3.72; C6 -1.65 0.98 3.38; H7 -2.58 1.40 3.04; C8 -0.41 1.69 3.56; H9 -0.25 2.73 3.32; C10 0.55 0.77 4.08; H11 1.59 1.00 4.28; N12 1.63 0.72 1.16; Mo(s) -2.18 1.41 0.07; Mo(s) -1.38 -1.13 -0.15; Mo(s) 0.43 1.55 -0.30; Mo(s) 1.37 -1.05 -0.05; Mo(s) 3.09 1.48 0.01; O(l) -0.10 -1.92 1.24; O(l) -3.67 0.54 1.14; O(l) 4.49 0.60 1.11"}, "notes": ["MoCpN* is bound differently on the clean face (Mo to 4 Mo; C to 1 Mo (×2); C to 3 Mo; H to 1 Mo; N to 3 Mo), so the two faces' values are of unlike states."], "run_times": ["a search for a fragment's layers with the learned potential PET-MAD (89 atoms): 1,288 s on 16 vCPUs (AMD EPYC).", "anneals by molecular dynamics, and relaxations with a learned potential, and not DFT (76 atoms): 125 s on one shared H100.", "relaxations with a learned potential, and not DFT, 2 runs (76 to 88 atoms): 2 s each on one shared H100.", "rev-vdW-DF2 relaxation of a slab in our DFT code, 10 runs (76 to 88 atoms): 40 to 405 s each on 16 vCPUs (AMD EPYC, Intel Xeon).", "rev-vdW-DF2 single point on a slab in our DFT code, with a search for lower electronic states, 4 runs (76 to 88 atoms): 20 to 996 s each on 16 vCPUs (AMD EPYC, Intel Xeon).", "a search for a fragment's poses with the learned potential PET-MAD (76 atoms): 467 s on 16 vCPUs (AMD EPYC).", "a search for a fragment's poses among spectators with the learned potential PET-MAD (88 atoms): 302 s on 16 vCPUs (Intel Xeon).", "r²SCAN+rVV10 single point on a slab in our DFT code, with a search for lower electronic states, 2 runs (76 to 88 atoms): 150 to 229 s each on 16 vCPUs (AMD EPYC).", "optB88-vdW single point on a slab in our DFT code, with a search for lower electronic states, 2 runs (76 to 88 atoms): 68 to 133 s each on 16 vCPUs (AMD EPYC, Intel Xeon).", "RPBE single point on a slab in our DFT code, with a search for lower electronic states, 2 runs (76 to 88 atoms): 35 to 54 s each on 16 vCPUs (AMD EPYC).", "rev-vdW-DF2 force constants of an adsorbate by finite differences in our DFT code, 2 runs (88 atoms): 586 to 623 s each on 16 vCPUs (AMD EPYC)."]}